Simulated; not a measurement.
{"material": "amorphous Ti₂Y₂O₇ on Ge", "family": "amorphous insulators on silicon, germanium and other cubic channels", "design": {"channel": "Ge", "host": "Ti", "guest": "Y", "share": 0.5, "nitrogen": 0}, "what": "one cell of amorphous Ti₂Y₂O₇", "formula": "Ti18Y18O63", "method": "Quenched from the melt with the learned potential PET-MAD, which also gave the vibrations, and relaxed with its cell in r²SCAN (our DFT code). The gap with vibrations is from one snapshot, so its difference from the gap at rest is noisy. A gap is at Γ. It passes over one filled level for every 20 anions, and up to as many empty ones that are spread over fewer than ten atoms. The optical permittivity is from r²SCAN in VASP.", "check_against_measurements": {"summary": "This method failed its check, against internal photoemission from one group on 12 channels and photoemission from seven groups on silicon. Between channels, a change in the insulator's conduction edge over the channel's valence edge was 0.68 eV off (root mean square), where 0.5 was allowed and predicting no change gives 0.70. A change of insulator was 0.69 eV off for electrons, against 0.64, and 0.87 for holes, against 0.92. Without silica, both were about twice as far off as predicting no change. Against internal photoemission, the conduction edges of insulators other than silica lay 0.5 eV too low on silicon, on average, and 0.5 eV too high on germanium. Barriers for holes were 0.7 eV too high on average, and Al₂O₃'s and HfO₂'s on silicon 0.9 to 2.3 eV too high. Nine of the alloy channels weren't compared, SiGe among them. The channel's gap, which the barrier for electrons subtracts, is unchecked, as are the density, the permittivity and the bonds.", "properties": {}}, "caveats": ["By our own rule, a cell is partly crystallised if its cations' strongest Bragg peak is over half a perfect crystal's. Glassy ones have 0.15 to 0.4 of it, and some lie between.", "The hybrid's gaps of these glasses can miss those of real films by about 2 eV either way. Silica's is 9.9 eV against a measured 8.9 (Afanas'ev and Stesmans, 2000)."], "quench_ps": 13.8, "partly_crystallised": false, "density_g_cm3": 4.31, "optical_permittivity_zz": 4.113, "gap_ev": {"r2scan": 3.654, "hse06": 4.744, "dielectric_dependent_pbe0": 5.447, "dielectric_dependent_pbe0_with_vibrations": 5.186}, "cations": {"Ti": {"anions_around": 5.278, "median_bond_angstrom": 1.926}, "Y": {"anions_around": 6.889, "median_bond_angstrom": 2.334}}, "largest_force_left_ev_angstrom": 0.031, "structure_from_learned_potential": {"lattice_angstrom": [[11.027, 0.0, 0.0], [0.0, 11.027, 0.0], [0.0, 0.0, 11.027]], "sites_fractional": [["O", 0.4051, 0.1349, 0.0161], ["Ti", 0.5529, 0.4851, 0.9219], ["Ti", 0.9774, 0.5172, 0.962], ["O", 0.1227, 0.7995, 0.8438], ["O", 0.063, 0.6566, 0.0823], ["O", 0.0233, 0.103, 0.7594], ["O", 0.9149, 0.3835, 0.8859], ["Ti", 0.3663, 0.5036, 0.2832], ["O", 0.8642, 0.5485, 0.6228], ["O", 0.0999, 0.5556, 0.8597], ["Y", 0.571, 0.8073, 0.7632], ["O", 0.6126, 0.6454, 0.9043], ["O", 0.2614, 0.841, 0.4164], ["O", 0.2491, 0.2407, 0.8439], ["O", 0.8267, 0.2553, 0.5122], ["Ti", 0.7692, 0.6316, 0.5107], ["O", 0.4755, 0.3618, 0.3625], ["O", 0.7049, 0.9946, 0.1817], ["Y", 0.5993, 0.1263, 0.6783], ["O", 0.0947, 0.619, 0.3651], ["O", 0.0278, 0.3457, 0.4045], ["Ti", 0.593, 0.8837, 0.4827], ["O", 0.7445, 0.7282, 0.1329], ["O", 0.9653, 0.9085, 0.9984], ["Y", 0.3476, 0.8519, 0.2194], ["O", 0.8999, 0.1505, 0.9952], ["O", 0.2112, 0.0001, 0.8841], ["O", 0.8503, 0.4969, 0.3511], ["Y", 0.2532, 0.5597, 0.005], ["Y", 0.3065, 0.209, 0.1874], ["Ti", 0.0956, 0.8103, 0.0337], ["Y", 0.0398, 0.4952, 0.2357], ["O", 0.4894, 0.9125, 0.0939], ["O", 0.6478, 0.0939, 0.9358], ["O", 0.7509, 0.937, 0.4217], ["O", 0.3511, 0.389, 0.6019], ["O", 0.5262, 0.8402, 0.3474], ["Ti", 0.7517, 0.5729, 0.2316], ["O", 0.5847, 0.2967, 0.5799], ["O", 0.862, 0.5122, 0.1132], ["O", 0.7706, 0.2034, 0.7556], ["Y", 0.0176, 0.186, 0.5652], ["Ti", 0.7524, 0.7159, 0.9665], ["O", 0.4677, 0.8679, 0.5945], ["Y", 0.9811, 0.0497, 0.1519], ["Y", 0.0037, 0.6708, 0.7188], ["Ti", 0.5669, 0.3547, 0.2017], ["O", 0.8883, 0.1665, 0.2928], ["Y", 0.069, 0.2471, 0.9321], ["Y", 0.6803, 0.1219, 0.3373], ["O", 0.5959, 0.5275, 0.2326], ["Ti", 0.2668, 0.2668, 0.6741], ["O", 0.1566, 0.6355, 0.6045], ["O", 0.916, 0.7546, 0.5204], ["Y", 0.8363, 0.0138, 0.8533], ["Y", 0.0669, 0.8059, 0.3798], ["O", 0.7093, 0.3164, 0.2866], ["O", 0.8777, 0.6445, 0.8885], ["O", 0.1008, 0.4221, 0.0517], ["O", 0.3782, 0.562, 0.4498], ["Y", 0.1701, 0.4715, 0.4989], ["Ti", 0.4984, 0.4194, 0.5124], ["O", 0.5425, 0.1782, 0.196], ["Y", 0.7552, 0.3841, 0.6559], ["O", 0.1405, 0.8846, 0.1777], ["Ti", 0.3011, 0.8335, 0.8504], ["O", 0.7201, 0.8537, 0.8947], ["Y", 0.7524, 0.2754, 0.9411], ["Ti", 0.7596, 0.8529, 0.2592], ["O", 0.7467, 0.7007, 0.3524], ["Ti", 0.5594, 0.0507, 0.073], ["Ti", 0.8567, 0.9019, 0.571], ["Ti", 0.0982, 0.9503, 0.7538], ["O", 0.1334, 0.1676, 0.105], ["O", 0.621, 0.3845, 0.0434], ["O", 0.2791, 0.7732, 0.0041], ["O", 0.3279, 0.6327, 0.1923], ["Ti", 0.3465, 0.0976, 0.8686], ["O", 0.5518, 0.0567, 0.4845], ["O", 0.4035, 0.3933, 0.1485], ["Y", 0.3237, 0.7234, 0.5658], ["O", 0.6821, 0.7541, 0.5853], ["O", 0.4359, 0.9416, 0.8436], ["O", 0.7198, 0.9669, 0.6699], ["O", 0.2225, 0.9075, 0.6584], ["Ti", 0.8671, 0.3159, 0.3663], ["O", 0.6404, 0.5184, 0.5323], ["O", 0.1156, 0.3397, 0.6553], ["O", 0.398, 0.4825, 0.9006], ["O", 0.9823, 0.9899, 0.5145], ["O", 0.3297, 0.051, 0.2979], ["O", 0.6355, 0.4032, 0.8109], ["O", 0.4025, 0.1431, 0.7097], ["Y", 0.3401, 0.0172, 0.4924], ["O", 0.2168, 0.16, 0.5507], ["O", 0.2291, 0.4158, 0.3017], ["O", 0.9159, 0.8759, 0.2586], ["O", 0.3825, 0.7182, 0.7678], ["O", 0.9397, 0.8753, 0.7266]]}, "structure_after_r2scan": {"lattice_angstrom": [[10.989, 0.151, -0.155], [0.151, 11.072, -0.073], [-0.155, -0.073, 10.991]], "sites_fractional": [["O", 0.4034, 0.1385, 0.0141], ["Ti", 0.5516, 0.489, 0.9158], ["Ti", 0.9786, 0.5154, 0.9582], ["O", 0.1295, 0.7972, 0.8444], ["O", 0.0653, 0.6546, 0.0784], ["O", 0.0233, 0.1011, 0.7588], ["O", 0.9098, 0.3825, 0.8828], ["Ti", 0.3616, 0.5039, 0.2893], ["O", 0.87, 0.5447, 0.6212], ["O", 0.1007, 0.548, 0.8592], ["Y", 0.5738, 0.8089, 0.76], ["O", 0.6169, 0.645, 0.9008], ["O", 0.2609, 0.8415, 0.4153], ["O", 0.2446, 0.2364, 0.8397], ["O", 0.8308, 0.2609, 0.5141], ["Ti", 0.7732, 0.6245, 0.506], ["O", 0.4813, 0.37, 0.36], ["O", 0.7029, 0.0008, 0.1857], ["Y", 0.5994, 0.1296, 0.6774], ["O", 0.0912, 0.6179, 0.3649], ["O", 0.0255, 0.3527, 0.3965], ["Ti", 0.5937, 0.882, 0.4811], ["O", 0.7407, 0.7352, 0.1318], ["O", 0.9679, 0.9089, 0.9965], ["Y", 0.3471, 0.8518, 0.2194], ["O", 0.901, 0.1503, 0.9973], ["O", 0.2141, 0.9966, 0.8845], ["O", 0.8396, 0.5027, 0.3561], ["Y", 0.2549, 0.5508, 0.0148], ["Y", 0.3076, 0.2102, 0.1891], ["Ti", 0.0981, 0.8069, 0.0329], ["Y", 0.0359, 0.493, 0.236], ["O", 0.4875, 0.9189, 0.0979], ["O", 0.6474, 0.0957, 0.9378], ["O", 0.7496, 0.9387, 0.4218], ["O", 0.352, 0.3814, 0.5978], ["O", 0.5191, 0.8397, 0.348], ["Ti", 0.7476, 0.5808, 0.2286], ["O", 0.5919, 0.2957, 0.5747], ["O", 0.8592, 0.5185, 0.1115], ["O", 0.771, 0.2012, 0.7582], ["Y", 0.0178, 0.1789, 0.5642], ["Ti", 0.7548, 0.7151, 0.9661], ["O", 0.4691, 0.8696, 0.5924], ["Y", 0.9862, 0.0495, 0.154], ["Y", 0.0065, 0.6695, 0.7191], ["Ti", 0.564, 0.3597, 0.1971], ["O", 0.8923, 0.1646, 0.3001], ["Y", 0.0671, 0.2421, 0.9317], ["Y", 0.6779, 0.1266, 0.3431], ["O", 0.595, 0.5312, 0.2262], ["Ti", 0.2662, 0.2654, 0.6717], ["O", 0.1593, 0.6377, 0.6053], ["O", 0.9165, 0.7491, 0.5215], ["Y", 0.8361, 0.0117, 0.8547], ["Y", 0.0665, 0.8048, 0.3853], ["O", 0.7104, 0.3162, 0.2789], ["O", 0.8806, 0.6455, 0.8852], ["O", 0.0998, 0.4188, 0.053], ["O", 0.3776, 0.5611, 0.4565], ["Y", 0.169, 0.4712, 0.5006], ["Ti", 0.5009, 0.4215, 0.5149], ["O", 0.5373, 0.1832, 0.1979], ["Y", 0.7618, 0.3841, 0.6629], ["O", 0.1409, 0.8839, 0.1769], ["Ti", 0.3066, 0.8299, 0.8586], ["O", 0.722, 0.853, 0.8954], ["Y", 0.7504, 0.274, 0.9431], ["Ti", 0.7618, 0.8577, 0.2595], ["O", 0.7439, 0.7073, 0.3505], ["Ti", 0.5582, 0.0537, 0.0743], ["Ti", 0.8549, 0.8965, 0.5739], ["Ti", 0.0997, 0.9472, 0.7527], ["O", 0.1345, 0.1653, 0.1052], ["O", 0.614, 0.3857, 0.0388], ["O", 0.2847, 0.768, 0.0099], ["O", 0.3222, 0.6335, 0.2008], ["Ti", 0.3471, 0.0941, 0.8659], ["O", 0.5509, 0.0565, 0.4839], ["O", 0.3957, 0.4, 0.1461], ["Y", 0.3238, 0.7254, 0.5681], ["O", 0.6875, 0.755, 0.5821], ["O", 0.4382, 0.9392, 0.8467], ["O", 0.7201, 0.9668, 0.6714], ["O", 0.22, 0.9066, 0.6546], ["Ti", 0.866, 0.3174, 0.3663], ["O", 0.6408, 0.5199, 0.537], ["O", 0.1131, 0.3392, 0.6486], ["O", 0.3955, 0.4896, 0.8959], ["O", 0.9803, 0.983, 0.5202], ["O", 0.3275, 0.0521, 0.2973], ["O", 0.6293, 0.401, 0.8058], ["O", 0.4029, 0.1401, 0.709], ["Y", 0.3412, 0.0153, 0.4908], ["O", 0.2149, 0.1571, 0.5484], ["O", 0.2282, 0.4142, 0.305], ["O", 0.9182, 0.8793, 0.2593], ["O", 0.3892, 0.7207, 0.7673], ["O", 0.9405, 0.8722, 0.7295]]}, "run_times": ["r²SCAN and HSE06 on the channel's crystal in our DFT code (8 atoms): 44 s on 16 vCPUs (Intel Xeon).", "melt, quench and vibrations of the glass with PET-MAD, 6 runs (99 atoms): 2,020 to 2,360 s each on 4 vCPUs (AMD EPYC).", "r²SCAN relaxation of the glass in our DFT code, 6 runs (99 atoms): 101 to 805 s each on 16 vCPUs (AMD EPYC, Intel Xeon).", "levels of the glass in our DFT code, once with HSE06 and twice with dielectric-dependent PBE0, 6 runs (99 atoms): 215 to 1,195 s each on 16 vCPUs (AMD EPYC, Intel Xeon).", "melt and quench of the insulator on the channel with PET-MAD, 10 runs (225 atoms): 624 to 1,137 s each on 16 vCPUs (AMD EPYC, Intel Xeon).", "r²SCAN relaxation of the stack in our DFT code, 10 runs (225 atoms): 252 to 705 s each on 16 vCPUs (AMD EPYC, Intel Xeon)."]}